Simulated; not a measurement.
{"formula": "MgAu3Zn3", "space_group": "R-3", "property": "optical response and colour of a metal", "method": {"name": "r²SCAN", "program": "dft", "known_error": "In our tests on 21 metals, its reflectance near 633 nm missed the measured one by 4 percentage points in the median, but by 19 to 28 in copper, TiN and AuAl₂, and in an earlier test by 38 in VN."}, "notes": ["The spectrum is that of independent particles, without local fields or spin–orbit coupling. The free electrons' damping isn't calculated, but taken as 0.1 eV. The transitions between bands are smeared by 0.1 eV, and their lifetimes, which would smooth peaks and dips, are left out.", "A reflectance is a flat surface's at normal incidence, and the colour is that of its mirror reflection in daylight. They and ε are means over polarisations. The film is free-standing and has that mean ε, and the sunlight is AM1.5G. The sphere is far smaller than the wavelength, and a value for a range is a mean over photon energy.", "r²SCAN puts the filled d bands of Au too high, so any transitions from them begin too low, in a true metal by some tenths of an eV.", "The lowest plasmon is taken as the first energy at which ε₁ rises through zero with an ε₂ under 2, or under 5 if that zero is sharp."], "structure": {"cell": {"a": 6.819, "c": 17.959}, "sites": [["Mg", "6c", 0, 0, 0.1637], ["Au", "18f", 0.0083, 0.2588, 0.5637], ["Zn", "18f", 0.0221, 0.413, 0.3754]], "relaxed_in": "r²SCAN", "starting_structure": "a calculated one from the Alexandria database"}, "values": {"unscreened_plasma_energy_of_free_electrons_eV": 5.35, "least_unscreened_plasma_energy_over_polarisations_eV": 5.13, "polarisation_of_plasmon_and_onset": "none, as they are those of the mean ε", "lowest_plasmon_eV": null, "interband_onset_eV": null, "reflectance_percent": {"450 nm": 68, "550 nm": 69, "633 nm": 70, "650 nm": 69}, "permittivity_at_633_nm": {"ε1": -14, "ε2": 27}, "interband_ε2": {"0.5 eV": 76, "0.75 eV": 53, "1 eV": 37, "1.25 eV": 32, "1.5 eV": 29, "2 eV": 25, "3 eV": 9.9, "5 eV": 4.1}, "plasmonic_quality_−ε1/ε2_at_633_nm": 0.53, "colour_CIELAB": {"L*": 86, "a*": 0, "b*": 1, "C*": 1}, "sunlight_absorbed_by_an_opaque_piece_percent": 30, "daylight_through_a_10_nm_film_percent": 18, "width_of_hyperbolic_range_eV": 0.0, "absorption_of_a_small_sphere_in_water_um2_per_um3": {"400 to 700 nm": 13, "700 to 1350 nm": 4.1}, "mean_interband_ε2_from_800_to_2500_nm": 42}, "ground_state": {"method": "r²SCAN", "program": "dft", "energy_above_hull_meV_per_atom": 22, "magnetic_order": "none"}, "notes_on_the_results": {"notes": ["The free electrons' plasma energy is 5.35 eV (5.5 across c and 5.1 along c). The mean ε₁ first rises through zero at 8.94 eV, but with an ε₂ of 2.1 that is too damped to count as a plasmon. With such a loss a zero counts only if its width is under a fifth of its energy, and this one's width is more than that energy. The mean ε has no plasmon up to 22 eV.", "The mean ε₂ of the transitions between bands is already over 1 at 0.3 eV, the lowest energy that is looked at, so no onset is given.", "At 633 nm, depending on the polarisation, it reflects 69% across c and 72% along c, a contrast of 3 points.", "The absorption of a small sphere of it in water has no strong, clear peak between 0.5 and 5 eV, but rises to 125 μm² per μm³ by 5 eV. The sphere's plasmon needs ε₁ near −3.5 and a small ε₂."]}, "run_times": {"this_property": ["r²SCAN single point with independent-particle optics (14 atoms, 320 k-points, 178 bands, k·p interpolation between the k-points): 51 s on 16 vCPUs (Intel Xeon)."]}}